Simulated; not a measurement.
{"compound": "Mo(C8H12Ge)(CO)3", "formula": "C11H12GeMoO3", "g_per_mol": 360.8, "ligands_with_charges_guessed_from_their_bond_lengths": {"C8H12Ge": "[CH2-][Ge]([CH3])([CH3])[c]1cc[cH-]c1, bound by 6 C", "CO": "[C-]#[O+], bound by 1 C"}, "crystal": "The start is a measured structure (at 296 K, Apodaca et al., 2008, doi:10.1021/om800059r; COD 4071246). As it's used here, it's in P-1 and is made of molecules, with 4 C11H12GeMoO3 in a primitive cell.", "method": "Plane-wave PAW DFT in VASP 6.6.1, at 520 eV, without spin–orbit coupling. rev-vdW-DF2 relaxed the crystal, with its cell and in its starting symmetry unless a mode at Γ proved clearly unstable, and the free molecule. r²SCAN-D4, r²SCAN+rVV10 and, in all but the dearest crystals, PBE0-D4 are single points on those structures. The compound is taken to stay this crystal and to evaporate whole: melting, other crystal forms, the loss of a ligand and decomposition weren't calculated, so a value doesn't show that it can be sublimed. Each molecule is in a cube that keeps it over 9 Å from its images, with a dipole correction. The crystal's k-mesh is 3×2×1 for its energies, in a primitive cell of 6.7×13.2×14.5 Å, and repeats over at least 10.5 Å for its relaxation. PBE0's exact exchange is cut off at 7 Å in both phases. No larger or smaller molecule was tried in the vapour. Its vibrations weren't calculated, so it has no vapour pressure, and the crystal's stability is untested.", "known_errors": ["In a check against measurements, rev-vdW-DF2 met our marks for enthalpies and temperatures, but missed our mark for changes between like compounds. They're mostly halides, carbonyls, cyclopentadienyls and β-diketonates, with no amide or alkoxide. Some vibrations, single points and gases' shapes were redone after its first scores.", "On 69 measured crystals the enthalpy's mean error was 13% in rev-vdW-DF2, 13% in r²SCAN-D4, 19% in r²SCAN+rVV10 and 11% in PBE0-D4, with biases of +8%, +3%, +17% and +3%. Part of that is the measurements', as two of one compound differ by 13% on average, in the 39 that have several. In rev-vdW-DF2 the change between 92 like pairs was off by 14 kJ/mol (81% of its mean size), with the right sign in 40 of the 53 changes of 10 kJ/mol or more.", "On 29, the kelvins at which a measured pressure is reached were off by 8%, 12%, 8% and 12%, in that order of methods, and the pressures by a mean 1.0, 1.6, 1.0 and 1.7 powers of ten. For the 16 metal-organics, hypothetical packings included, log10 of the calculated pressure over the measured one averaged +1.2, +1.9, +0.1 and +2.4, and 9 M(acac)3's entropies of sublimation were 12 to 20% too high, which r²SCAN+rVV10's high enthalpies offset.", "Hypothetical packings were off by 24% in 25 enthalpies and 15% in 6 temperatures, in rev-vdW-DF2. The worst temperature, ZrBr4's, was off by -44%.", "A second DFT program, our DFT code, repeated 44 early crystals' static energies on the same structures. It differed by a mean 1.5% in r²SCAN+rVV10, but was always lower in rev-vdW-DF2: by 4 to 7% for compounds with carbon, and by up to 18% for halides.", "In small crystals, 680 eV (six tested) or finer grids (five) moved the static energies by 0.6% at most. Another 3 Å on the least vacuum and the mesh's least repeat (eleven) moved them by up to 0.3%, or 2% in SbI3. A larger cell for the vibrations moved six crystals' entropies by up to 1.6%, and their lowest optical modes by up to 7%, but in 39 whose first cell had forces of over 0.04 eV/Å it moved the entropy by up to 6%, and in 17 of those a low mode by 10 to 58%. ", "For a random 30 early molecules of over 35 atoms, a longer search of the gas's shapes, from another seed, gained at most 0.6 kJ/mol (0.3% of the static energy). "], "spin": {"net_unpaired_electrons": "0", "about": "No other spin of the crystal's own molecule was calculated."}, "sublimation": [{"change": "Mo(C8H12Ge)(CO)3, crystal → Mo(C8H12Ge)(CO)3, gas", "static_energy_kJ_per_mol": {"rev-vdW-DF2": 100.6, "r²SCAN-D4": 93.3, "r²SCAN+rVV10": 106.2, "PBE0-D4": 93.6, "range": "12.9 kJ/mol, 13% of their mean size"}, "enthalpy_at_298_K_kJ_per_mol_guessed_as_2RT_less": {"rev-vdW-DF2": 95.7, "r²SCAN-D4": 88.4, "r²SCAN+rVV10": 101.2, "PBE0-D4": 88.6, "range": "12.8 kJ/mol, 14% of their mean size"}}], "parts_of_the_first_static_energy_kJ_per_mol": {"parting_the_rigid_molecules_in_rev-vdW-DF2": 103.2, "their_relaxing_in_the_gas_in_rev-vdW-DF2": -2.6, "the_D4_term_of_r²SCAN-D4": 60.0, "the_D4_term_of_PBE0-D4": 102.3}, "in_rev-vdW-DF2": {"mean_bonds_Å": {"measured": {"Mo–C": 2.214}, "relaxed_crystal": {"Mo–C": 2.229}, "gas": {"Mo–C": 2.231}}, "crystal": {"density_g_per_cm3": 1.925, "short_contacts_between_molecules_Å": {"O···H": 2.42, "H···H": 2.12, "O···C": 3.02, "Mo···C": 4.38}, "space_group": "P-1", "hall_symbol": "-P 1", "cell_Å_and_degrees": [6.709, 13.202, 14.523, 82.167, 79.994, 81.615], "fractional_sites": "Mo 0.1316 0.3456 0.2085; Mo 0.8493 0.8278 0.1409; Ge 0.3801 0.2665 0.3795; Ge 0.0445 0.7939 0.3315; O 0.9309 0.1499 0.1895; O 0.8177 0.4825 0.3426; O 0.8371 0.4469 0.0651; O 0.5282 0.0047 0.2234; O 0.6075 0.6371 0.1672; O 0.6049 0.8906 0.9709; C 0.9994 0.2245 0.1975; C 0.9293 0.4300 0.2923; C 0.9444 0.4097 0.1193; C 0.3596 0.3773 0.4587; C 0.5568 0.1420 0.4185; C 0.4179 0.3427 0.0908; C 0.3835 0.4430 0.1221; C 0.4657 0.2695 0.1682; C 0.4128 0.4314 0.2180; C 0.1123 0.2428 0.3558; C 0.4632 0.3243 0.2478; C 0.6466 0.9396 0.1912; C 0.6916 0.7104 0.1574; C 0.6943 0.8674 0.0344; C 0.0564 0.9195 0.3868; C 0.1787 0.6662 0.3913; C 0.1547 0.7709 0.0460; C 0.1449 0.8802 0.0432; C 0.1640 0.7271 0.1407; C 0.1519 0.9034 0.1357; C 0.7719 0.7815 0.3053; C 0.1635 0.8090 0.1970; H 0.3268 0.3470 0.5333; H 0.2352 0.4378 0.4430; H 0.5031 0.4117 0.4465; H 0.4897 0.1068 0.4880; H 0.7086 0.1615 0.4227; H 0.5727 0.0862 0.3671; H 0.4122 0.3264 0.0199; H 0.3491 0.5150 0.0784; H 0.4981 0.1864 0.1673; H 0.4003 0.4937 0.2615; H 0.9831 0.2696 0.4077; H 0.1078 0.1614 0.3484; H 0.9777 0.9859 0.3471; H 0.2162 0.9321 0.3838; H 0.9812 0.9136 0.4606; H 0.1565 0.6018 0.3548; H 0.1134 0.6507 0.4659; H 0.3432 0.6702 0.3853; H 0.1582 0.7291 0.9861; H 0.1420 0.9351 0.9801; H 0.1704 0.6454 0.1663; H 0.1462 0.9801 0.1564; H 0.6480 0.8327 0.3415; H 0.7366 0.7018 0.3202"}, "gas": {"Mo(C8H12Ge)(CO)3": {"search": "The learned potential OrbMol-v2 relaxed 32 shaken starts, with any groups turned, and no other isomer tried. DFT relaxed the shape that it has in the crystal's start, and the potential's lowest. They ended within 0.3 kJ/mol. One ring was then turned halfway to its next atom and it was relaxed again, which gained under 0.3 kJ/mol, if anything.", "ligand_atoms_at_bonding_distance": "Mo has 9 C", "dipole_D": 4.47, "structure_Å": "Mo -0.799 -0.164 -0.495; Ge 1.915 0.386 1.125; O 0.042 1.202 -3.198; O -0.264 -3.247 -0.811; O -3.206 -0.982 -2.354; C -0.271 0.663 -2.211; C -0.462 -2.099 -0.732; C -2.316 -0.679 -1.663; C 2.580 -0.919 2.422; C 2.956 2.043 1.079; C -2.071 1.409 0.701; C -2.207 0.146 1.364; C -0.702 1.802 0.792; C -0.924 -0.226 1.862; C 1.546 -0.382 -0.636; C 0.021 0.793 1.513; H 3.617 -1.191 2.182; H 1.966 -1.830 2.389; H 2.546 -0.501 3.438; H 3.992 1.831 0.779; H 2.961 2.515 2.071; H 2.520 2.744 0.353; H -2.876 1.978 0.242; H -3.134 -0.409 1.493; H -0.277 2.714 0.378; H -0.697 -1.142 2.405; H 1.884 -1.420 -0.726; H 1.983 0.209 -1.450"}}}, "run_times": ["r²SCAN single point on a molecule, to choose its spin, in VASP (28 atoms): 52 s on 16 vCPUs (AMD EPYC).", "rev-vdW-DF2 relaxation of a crystal and its cell in VASP (112 atoms): 3,004 s on 16 vCPUs (AMD EPYC).", "single points on a crystal, up to r²SCAN+rVV10, in VASP (112 atoms): 852 s on 16 vCPUs (AMD EPYC).", "single points on a crystal, up to PBE0, in VASP (112 atoms): 6,219 s on 32 vCPUs (AMD EPYC).", "rev-vdW-DF2 single point on a molecule in its crystal's shape, in VASP, 2 runs (28 atoms): 107 to 110 s each on 16 vCPUs (AMD EPYC).", "a search of a molecule's shapes, with the learned potential OrbMol-v2 (28 atoms): 116 s on 8 vCPUs (AMD EPYC).", "rev-vdW-DF2 relaxation of a molecule in VASP, 3 runs (28 atoms): 1,986 to 2,774 s each on 16 vCPUs (AMD EPYC, Intel Xeon).", "single points on a molecule, up to r²SCAN+rVV10, in VASP (28 atoms): 761 s on 16 vCPUs (AMD EPYC).", "single points on a molecule, up to PBE0, in VASP (28 atoms): 758 s on 16 vCPUs (AMD EPYC)."]}